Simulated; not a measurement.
{"material": "ZrZn₂ on α-Ga₂O₃(0001)", "family": "contacts to zinc oxide and gallium oxide", "design": {"semiconductor": "alpha-Ga2O3", "face": "(0001)", "contact": "ZrZn2"}, "name": "ZrZn₂ on α-Ga₂O₃(0001)", "semiconductor": "alpha-Ga2O3", "semiconductor_face": "(0001)", "contact": "ZrZn2", "contact_structure": "relaxed from COD 1540924", "contact_space_group": "Fd-3m", "spin": "none, so any magnetic order is left out", "terminating_element": null, "segregated_element": null, "method": "Periodic cells of alternating semiconductor and contact, each with two interfaces and its own orientation of the contact, which takes the strain. The learned potential PET-MAD chose each cell's endings and arrangement. Our DFT code then relaxed all but the semiconductor's middle in r²SCAN (PAW, 480 eV). A barrier joins r²SCAN's Fermi level to the bulk's HSE06 band edges through the electrostatic potential in that middle, with spin–orbit coupling in the valence edge. It and the interface energy are means of the cell's two interfaces. The interface energy is against the bulk semiconductor and the strained contact, whose strain energy is the learned potential's, at the chemical potentials given, which are in the middle of any range that is left free, and against the pure element for any added atoms. That with no reservoir has each cell at the potentials that favour it least, of those that the two crystals allow. A relaxation has settled once its forces are under 0.12 eV/Å and the next step promises under 0.03 eV, or once they are under 0.35 eV/Å and two steps have gained under 0.03 eV.", "check_against_measurements": {"summary": "This method failed its comparison with measurements on such contacts. Against published electron barriers of 28 contacts on ZnO and β-Ga₂O₃, it was 0.57 eV off (root mean square), and 0.28 eV too low on average. The difference between two contacts was 0.75 eV off, which is worse than the 0.25 eV of predicting none, as it makes barriers vary with the metal far more than measured ones do. Compounds and interface energies are unchecked. That comparison came before the search was made to favour stoichiometric faces, and a rerun of most of its cases was still worse than predicting none. The calculated gaps of ZnO and β-Ga₂O₃ are only 2.50 and 4.19 eV, against a measured 3.35 (as quoted in Allen's thesis, University of Canterbury, 2008) and 4.88 (as quoted by Mock et al., Physical Review B 96, 245205, 2017), so hole barriers are probably too low. So these values are this method's, and aren't known to be a real contact's.", "properties": {}}, "notes": ["every interface is clean and at 0 K; the search lets the outer 3 to 4 Å of each crystal mix, which for a reactive metal can take up most or all of the contact, as that may be only 11 Å thick", "the search is short and can miss the lowest arrangement, and the barriers have no image lowering or band bending", "the k-mesh is shifted to leave out the zone's centre, so states at a band's very edge aren't sampled; a negative barrier means that the Fermi level lies in the band, and its size is rough", "VASP supplied the band edges' small steps from the k-mesh to the true extrema, and the spin–orbit shift", "in choosing the cells, any more or less O than a stoichiometric face has was priced at whichever end of the semiconductor's range of chemical potentials favours it least"], "caution": "Some of these results are doubtful; see the notes after them.", "electron_barrier_eV": 0.39, "hole_barrier_eV": 4.23, "hse06_band_gap_eV": 4.62, "interface_energy_J_per_m2": -3.39, "interface_energy_with_no_reservoir_J_per_m2": -0.8, "values_are": "means over the cells", "cells_without_a_result": 0, "barrier_standard_error_eV": 0.49, "barrier_standard_error_is": "from the difference between a cell's two interfaces", "chemical_potentials_against_the_elements_eV": {"Ga": -2.59, "O": -1.72, "Zr": -0.5, "Zn": -0.25}, "cells": [{"contact_face": "(111)", "contact_strains_percent": [-4.0, -4.0], "area_angstrom2": 43.0, "formula": "Ga39O66Zn22Zr13", "electron_barrier_eV": 0.53, "hole_barrier_eV": 4.09, "interface_energy_J_per_m2": -3.54, "rough_electron_barriers_at_the_semiconductors_upper_and_lower_faces_from_the_field_in_its_middle_eV": [-0.16, 1.23], "k_mesh": [6, 4, 1], "largest_force_eV_per_angstrom": 0.055, "relaxation_settled": true, "thickest_mixed_layer_angstrom": 0.8, "contact_atoms": 35, "contact_atoms_over_3.6_angstrom_from_the_semiconductors": 18, "structure_from_the_learned_potential": {"lattice_angstrom": [[4.984, 0.0, 0.0], [0.0, 8.633, 0.0], [0.012, -2.857, 37.293]], "species": ["Zr", "Zr", "Zn", "Zn", "Zn", "Zn", "Zn", "Zn", "Zr", "Zr", "O", "O", "O", "O", "O", "O", "Ga", "Ga", "Ga", "Ga", "O", "O", "O", "O", "O", "O", "Ga", "Ga", "Ga", "Ga", "O", "O", "O", "O", "O", "O", "Ga", "Ga", "Ga", "Ga", "O", "O", "O", "O", "O", "O", "Ga", "Ga", "Ga", "Ga", "O", "O", "O", "O", "O", "O", "Ga", "Ga", "Ga", "Ga", "O", "O", "O", "O", "O", "O", "Ga", "Ga", "Ga", "Ga", "O", "O", "O", "O", "O", "O", "Ga", "Ga", "Ga", "Ga", "O", "O", "O", "O", "O", "O", "Ga", "Ga", "Ga", "Ga", "O", "O", "O", "O", "O", "O", "Ga", "Ga", "Ga", "Ga", "O", "O", "O", "O", "O", "O", "Ga", "Ga", "Ga", "Zr", "O", "O", "O", "O", "O", "O", "Zr", "Zr", "Zn", "Zn", "Zn", "Zn", "Zn", "Zn", "Zr", "Zr", "Zn", "Zn", "Zr", "Zr", "Zn", "Zn", "Zn", "Zn", "Zn", "Zn", "Zr", "Zr", "Zn", "Zn"], "cartesian_positions_angstrom": [[0.001, -0.004, -15.634], [2.493, 4.312, -15.634], [2.503, -0.001, -14.246], [0.011, 4.315, -14.246], [1.237, 6.476, -14.242], [3.729, 2.16, -14.243], [1.245, 2.142, -14.246], [3.738, 6.459, -14.245], [4.985, 8.632, -12.117], [2.493, 4.316, -12.117], [3.235, 8.585, -11.242], [3.327, 5.854, -11.24], [0.835, 1.538, -11.24], [3.41, 2.824, -11.238], [0.918, 7.141, -11.238], [0.743, 4.269, -11.242], [2.493, 1.438, -10.273], [4.985, 5.754, -10.273], [2.493, 7.193, -9.932], [4.985, 2.877, -9.932], [4.03, 1.456, -8.989], [4.202, 7.076, -8.988], [1.71, 2.76, -8.988], [1.538, 5.772, -8.989], [4.233, 4.416, -8.987], [1.741, 0.1, -8.987], [2.493, 4.316, -8.148], [0.0, -0.0, -8.148], [4.985, 5.755, -7.515], [2.493, 1.438, -7.515], [3.249, 3.008, -6.738], [3.475, -0.001, -6.736], [0.756, 7.325, -6.737], [0.983, 4.315, -6.737], [3.248, 5.625, -6.736], [0.756, 1.308, -6.736], [0.0, 2.877, -5.9], [2.492, 7.194, -5.9], [4.984, -0.0, -5.297], [2.492, 4.316, -5.297], [1.739, 8.506, -4.494], [4.225, 1.569, -4.494], [1.514, 2.874, -4.494], [4.231, 4.189, -4.494], [1.733, 5.886, -4.494], [4.006, 7.191, -4.494], [2.492, 1.439, -3.657], [0.0, 5.755, -3.657], [0.0, 2.878, -3.064], [2.492, 7.194, -3.064], [0.757, 4.445, -2.24], [3.249, 2.75, -2.24], [0.979, 1.439, -2.24], [3.249, 0.128, -2.24], [0.757, 7.066, -2.24], [3.471, 5.755, -2.24], [2.492, 4.316, -1.417], [0.0, 0.0, -1.417], [2.492, 1.439, -0.823], [0.0, 5.755, -0.823], [4.228, 1.311, 0.0], [1.736, 3.006, 0.0], [4.005, 4.316, 0.0], [1.736, 5.627, 0.0], [4.228, 7.322, 0.0], [1.513, 8.633, 0.0], [0.0, 2.878, 0.823], [2.492, 7.194, 0.823], [2.492, 4.316, 1.417], [4.984, 8.633, 1.417], [3.249, 5.884, 2.24], [0.757, 4.188, 2.24], [3.471, 2.878, 2.24], [0.757, 1.567, 2.24], [3.249, 8.505, 2.24], [0.979, 7.194, 2.24], [0.0, 5.755, 3.064], [2.492, 1.439, 3.064], [0.0, 2.878, 3.657], [2.492, 7.194, 3.657], [1.73, 2.743, 4.508], [4.231, 4.444, 4.512], [1.516, 5.764, 4.517], [4.222, 7.065, 4.521], [1.744, 0.122, 4.519], [4.005, 1.445, 4.515], [2.49, 4.311, 5.287], [4.987, 8.638, 5.295], [0.001, 5.754, 5.897], [2.492, 1.441, 5.899], [0.981, 4.319, 6.747], [3.255, 5.626, 6.767], [3.247, 3.004, 6.75], [3.476, 0.006, 6.773], [0.753, 7.326, 6.768], [0.758, 1.307, 6.756], [2.493, 7.197, 7.488], [4.983, 2.878, 7.524], [2.488, 4.31, 8.129], [4.994, 0.01, 8.154], [1.698, 5.863, 9.0], [1.531, 2.877, 8.992], [4.076, 7.163, 9.033], [4.216, 4.192, 8.998], [1.748, 8.575, 9.021], [4.215, 1.547, 9.024], [-0.002, 5.67, 9.942], [2.508, 1.524, 9.949], [5.004, 2.873, 10.317], [2.495, 7.202, 10.482], [0.687, 7.161, 11.365], [3.357, 2.776, 11.26], [0.796, 4.38, 11.233], [0.97, 1.533, 11.295], [3.286, 0.164, 11.392], [3.434, 5.643, 11.333], [0.038, 8.786, 12.348], [2.46, 4.183, 12.28], [3.734, 6.488, 14.398], [3.755, 2.18, 14.431], [2.508, 8.642, 14.42], [1.256, 6.496, 14.385], [4.991, 4.323, 14.402], [1.245, 2.177, 14.434], [5.0, 8.646, 15.787], [2.496, 4.33, 15.78], [2.503, 1.454, 16.569], [4.993, 5.771, 16.554], [4.994, 2.896, 17.162], [2.502, 7.207, 17.155], [2.503, 2.892, 18.725], [4.996, 7.208, 18.718], [1.258, 0.733, 18.724], [3.749, 5.052, 18.722], [3.75, 0.732, 18.722], [1.257, 5.051, 18.721], [4.996, 2.893, 20.303], [2.504, 7.209, 20.303], [4.995, 8.648, 20.88], [2.503, 4.332, 20.88]]}, "structure_relaxed_in_r2scan": {"lattice_angstrom": [[4.984, 0.0, 0.0], [0.0, 8.633, 0.0], [0.002, -2.869, 37.252]], "species": ["Zr", "Zr", "Zn", "Zn", "Zn", "Zn", "Zn", "Zn", "Zr", "Zr", "O", "O", "O", "O", "O", "O", "Ga", "Ga", "Ga", "Ga", "O", "O", "O", "O", "O", "O", "Ga", "Ga", "Ga", "Ga", "O", "O", "O", "O", "O", "O", "Ga", "Ga", "Ga", "Ga", "O", "O", "O", "O", "O", "O", "Ga", "Ga", "Ga", "Ga", "O", "O", "O", "O", "O", "O", "Ga", "Ga", "Ga", "Ga", "O", "O", "O", "O", "O", "O", "Ga", "Ga", "Ga", "Ga", "O", "O", "O", "O", "O", "O", "Ga", "Ga", "Ga", "Ga", "O", "O", "O", "O", "O", "O", "Ga", "Ga", "Ga", "Ga", "O", "O", "O", "O", "O", "O", "Ga", "Ga", "Ga", "Ga", "O", "O", "O", "O", "O", "O", "Ga", "Ga", "Ga", "Zr", "O", "O", "O", "O", "O", "O", "Zr", "Zr", "Zn", "Zn", "Zn", "Zn", "Zn", "Zn", "Zr", "Zr", "Zn", "Zn", "Zr", "Zr", "Zn", "Zn", "Zn", "Zn", "Zn", "Zn", "Zr", "Zr", "Zn", "Zn"], "cartesian_positions_angstrom": [[0.0, 0.009, -15.534], [2.493, 4.32, -15.539], [2.504, 0.006, -14.203], [0.012, 4.324, -14.208], [1.238, 6.486, -14.216], [3.73, 2.17, -14.212], [1.244, 2.149, -14.213], [3.735, 6.465, -14.216], [4.985, 8.631, -12.112], [2.493, 4.316, -12.112], [3.241, 8.582, -11.188], [3.322, 5.851, -11.191], [0.83, 1.534, -11.191], [3.407, 2.828, -11.193], [0.915, 7.144, -11.191], [0.749, 4.266, -11.189], [2.492, 1.438, -10.258], [4.985, 5.754, -10.258], [2.493, 7.194, -9.935], [4.984, 2.877, -9.935], [4.027, 1.462, -8.946], [4.196, 7.07, -8.945], [1.704, 2.753, -8.946], [1.535, 5.779, -8.946], [4.238, 4.414, -8.947], [1.746, 0.098, -8.946], [2.492, 4.315, -8.145], [0.0, -0.001, -8.144], [4.984, 5.755, -7.514], [2.492, 1.438, -7.514], [3.243, 3.006, -6.704], [3.474, 0.004, -6.704], [0.752, 7.322, -6.704], [0.982, 4.32, -6.704], [3.251, 5.622, -6.704], [0.759, 1.306, -6.704], [0.0, 2.878, -5.901], [2.493, 7.194, -5.901], [4.985, 0.0, -5.3], [2.492, 4.317, -5.3], [1.735, 8.504, -4.469], [4.229, 1.567, -4.469], [1.513, 2.879, -4.469], [4.227, 4.187, -4.468], [1.736, 5.884, -4.469], [4.006, 7.196, -4.469], [2.492, 1.439, -3.657], [0.0, 5.755, -3.657], [0.0, 2.878, -3.064], [2.492, 7.194, -3.064], [0.757, 4.445, -2.24], [3.249, 2.75, -2.24], [0.979, 1.439, -2.24], [3.249, 0.128, -2.24], [0.757, 7.066, -2.24], [3.471, 5.755, -2.24], [2.492, 4.316, -1.417], [0.0, 0.0, -1.417], [2.492, 1.439, -0.823], [0.0, 5.755, -0.823], [4.228, 1.311, 0.0], [1.736, 3.006, 0.0], [4.005, 4.316, 0.0], [1.736, 5.627, 0.0], [4.228, 7.322, 0.0], [1.513, 8.633, 0.0], [0.0, 2.878, 0.823], [2.492, 7.194, 0.823], [2.492, 4.316, 1.417], [4.984, 8.633, 1.417], [3.249, 5.884, 2.24], [0.757, 4.188, 2.24], [3.471, 2.878, 2.24], [0.757, 1.567, 2.24], [3.249, 8.505, 2.24], [0.979, 7.194, 2.24], [0.0, 5.755, 3.064], [2.492, 1.439, 3.064], [0.0, 2.878, 3.657], [2.492, 7.194, 3.657], [1.734, 2.746, 4.484], [4.228, 4.446, 4.487], [1.514, 5.761, 4.49], [4.228, 7.067, 4.494], [1.741, 0.126, 4.491], [4.005, 1.44, 4.489], [2.49, 4.314, 5.29], [4.988, 8.636, 5.299], [-0.0, 5.758, 5.902], [2.494, 1.438, 5.901], [0.981, 4.314, 6.709], [3.245, 5.631, 6.729], [3.251, 3.011, 6.71], [3.478, -0.004, 6.732], [0.761, 7.33, 6.729], [0.753, 1.308, 6.714], [2.494, 7.199, 7.515], [4.984, 2.876, 7.515], [2.487, 4.316, 8.126], [4.995, 0.005, 8.147], [1.691, 5.874, 8.954], [1.532, 2.865, 8.934], [4.058, 7.156, 8.981], [4.228, 4.204, 8.943], [1.757, 8.566, 8.967], [4.209, 1.557, 8.961], [-0.007, 5.682, 9.939], [2.509, 1.515, 9.934], [5.006, 2.883, 10.283], [2.488, 7.194, 10.49], [0.66, 7.173, 11.29], [3.355, 2.786, 11.189], [0.815, 4.382, 11.162], [0.963, 1.523, 11.213], [3.292, 0.176, 11.311], [3.428, 5.627, 11.274], [0.034, 8.803, 12.347], [2.459, 4.165, 12.287], [3.726, 6.476, 14.31], [3.745, 2.18, 14.391], [2.508, 8.635, 14.344], [1.245, 6.499, 14.311], [4.99, 4.319, 14.329], [1.24, 2.173, 14.397], [4.988, 8.626, 15.682], [2.491, 4.34, 15.677], [2.494, 1.446, 16.522], [4.987, 5.767, 16.497], [4.984, 2.886, 17.1], [2.497, 7.205, 17.101], [2.494, 2.887, 18.693], [4.987, 7.203, 18.683], [1.249, 0.729, 18.69], [3.742, 5.045, 18.682], [3.74, 0.73, 18.692], [1.249, 5.045, 18.678], [4.988, 2.893, 20.301], [2.494, 7.2, 20.297], [4.987, 8.64, 20.859], [2.495, 4.326, 20.858]]}}, {"contact_face": "(111)", "contact_strains_percent": [-4.0, -4.0], "area_angstrom2": 43.0, "formula": "Ga39O66Zn22Zr13", "electron_barrier_eV": 0.25, "hole_barrier_eV": 4.38, "interface_energy_J_per_m2": -3.25, "rough_electron_barriers_at_the_semiconductors_upper_and_lower_faces_from_the_field_in_its_middle_eV": [0.95, -0.46], "k_mesh": [6, 4, 1], "largest_force_eV_per_angstrom": 0.258, "relaxation_settled": true, "thickest_mixed_layer_angstrom": 1.4, "contact_atoms": 35, "contact_atoms_over_3.6_angstrom_from_the_semiconductors": 19, "structure_from_the_learned_potential": {"lattice_angstrom": [[4.984, 0.0, 0.0], [0.0, 8.633, 0.0], [1.503, -1.579, 37.487]], "species": ["Zr", "Zr", "Zn", "Zn", "Zn", "Zn", "Zn", "Zn", "Zr", "Zr", "O", "O", "O", "O", "O", "O", "Zr", "Ga", "Ga", "Ga", "O", "O", "O", "O", "O", "O", "Ga", "Ga", "Ga", "Ga", "O", "O", "O", "O", "O", "O", "Ga", "Ga", "Ga", "Ga", "O", "O", "O", "O", "O", "O", "Ga", "Ga", "Ga", "Ga", "O", "O", "O", "O", "O", "O", "Ga", "Ga", "Ga", "Ga", "O", "O", "O", "O", "O", "O", "Ga", "Ga", "Ga", "Ga", "O", "O", "O", "O", "O", "O", "Ga", "Ga", "Ga", "Ga", "O", "O", "O", "O", "O", "O", "Ga", "Ga", "Ga", "Ga", "O", "O", "O", "O", "O", "O", "Ga", "Ga", "Ga", "Ga", "O", "O", "O", "O", "O", "O", "Ga", "Ga", "Ga", "Ga", "O", "O", "O", "O", "O", "O", "Zr", "Zr", "Zn", "Zn", "Zn", "Zn", "Zn", "Zn", "Zr", "Zr", "Zn", "Zn", "Zr", "Zr", "Zn", "Zn", "Zn", "Zn", "Zn", "Zn", "Zr", "Zr", "Zn", "Zn"], "cartesian_positions_angstrom": [[3.496, 4.452, -16.015], [0.986, 0.144, -16.008], [4.732, 6.617, -14.647], [2.244, 6.602, -14.635], [4.746, 2.294, -14.616], [2.238, 2.308, -14.6], [1.008, 4.45, -14.595], [3.467, 0.128, -14.582], [3.652, 4.569, -12.543], [0.885, 8.602, -12.522], [2.841, 8.69, -11.92], [3.012, 2.986, -11.703], [0.341, 4.289, -11.366], [0.616, 1.512, -11.27], [3.244, 5.999, -11.262], [0.854, 7.15, -11.22], [2.646, 1.472, -10.547], [4.92, 5.82, -10.276], [2.403, 7.094, -9.912], [0.133, 3.002, -9.931], [4.102, 1.514, -9.053], [4.148, 7.137, -9.024], [1.764, 0.093, -9.055], [1.764, 2.807, -9.032], [1.475, 5.727, -8.981], [4.202, 4.44, -8.982], [0.02, 8.638, -8.171], [2.5, 4.328, -8.11], [0.002, 5.746, -7.5], [2.497, 1.442, -7.512], [0.756, 1.316, -6.792], [3.482, 0.007, -6.782], [0.764, 7.332, -6.777], [3.255, 3.003, -6.76], [3.245, 5.638, -6.751], [0.984, 4.304, -6.74], [-0.001, 2.872, -5.893], [2.495, 7.205, -5.9], [4.986, -0.004, -5.304], [2.487, 4.32, -5.275], [1.744, 8.514, -4.529], [4.223, 1.565, -4.524], [1.514, 2.866, -4.515], [4.232, 4.192, -4.514], [1.726, 5.894, -4.514], [4.007, 7.188, -4.523], [2.492, 1.439, -3.657], [0.0, 5.755, -3.657], [0.0, 2.878, -3.064], [2.492, 7.194, -3.064], [0.757, 4.445, -2.24], [3.249, 2.75, -2.24], [0.979, 1.439, -2.24], [3.249, 0.128, -2.24], [0.757, 7.066, -2.24], [3.471, 5.755, -2.24], [2.492, 4.316, -1.417], [0.0, 0.0, -1.417], [2.492, 1.439, -0.823], [0.0, 5.755, -0.823], [4.228, 1.311, 0.0], [1.736, 3.006, 0.0], [4.005, 4.316, 0.0], [1.736, 5.627, 0.0], [4.228, 7.322, 0.0], [1.513, 8.633, 0.0], [0.0, 2.878, 0.823], [2.492, 7.194, 0.823], [2.492, 4.316, 1.417], [4.984, 8.633, 1.417], [3.249, 5.884, 2.24], [0.757, 4.188, 2.24], [3.471, 2.878, 2.24], [0.757, 1.567, 2.24], [3.249, 8.505, 2.24], [0.979, 7.194, 2.24], [0.0, 5.755, 3.064], [2.492, 1.439, 3.064], [0.0, 2.878, 3.657], [2.492, 7.194, 3.657], [1.734, 2.748, 4.493], [4.23, 4.444, 4.494], [1.514, 5.758, 4.493], [4.226, 7.064, 4.493], [1.737, 0.128, 4.493], [4.005, 1.442, 4.493], [2.492, 4.317, 5.297], [4.984, 8.633, 5.297], [0.0, 5.756, 5.9], [2.492, 1.439, 5.9], [3.475, 8.634, 6.736], [0.983, 4.317, 6.735], [3.248, 3.009, 6.735], [0.755, 1.308, 6.737], [0.756, 7.326, 6.735], [3.248, 5.625, 6.737], [4.985, 2.879, 7.517], [2.493, 7.195, 7.517], [4.985, 8.634, 8.147], [2.492, 4.317, 8.146], [4.232, 4.216, 8.988], [1.712, 5.874, 8.988], [1.741, 8.533, 8.988], [4.203, 1.558, 8.988], [4.029, 7.178, 8.989], [1.537, 2.862, 8.989], [0.001, 5.756, 9.928], [2.493, 1.44, 9.929], [2.493, 7.195, 10.277], [4.985, 2.878, 10.277], [0.83, 7.093, 11.236], [3.237, 0.052, 11.236], [3.323, 2.776, 11.236], [3.412, 5.806, 11.237], [0.744, 4.369, 11.236], [0.92, 1.49, 11.238], [4.984, 0.0, 12.115], [2.492, 4.317, 12.115], [1.246, 2.149, 14.232], [3.738, 6.466, 14.232], [3.734, 2.163, 14.234], [1.242, 6.48, 14.234], [2.504, 0.004, 14.235], [0.012, 4.32, 14.235], [0.004, 0.001, 15.624], [2.496, 4.318, 15.623], [0.003, 2.878, 16.402], [2.495, 7.193, 16.402], [2.497, 1.438, 16.977], [0.003, 5.756, 16.977], [3.742, 3.597, 18.554], [1.25, 7.912, 18.553], [1.252, 3.598, 18.554], [3.744, 7.913, 18.556], [0.006, 1.437, 18.553], [2.496, 5.753, 18.555], [2.5, 1.44, 20.126], [0.001, 5.754, 20.132], [2.493, 4.312, 20.711], [0.005, 8.632, 20.716]]}, "structure_relaxed_in_r2scan": {"lattice_angstrom": [[4.984, 0.0, 0.0], [0.0, 8.633, 0.0], [1.519, -1.564, 37.398]], "species": ["Zr", "Zr", "Zn", "Zn", "Zn", "Zn", "Zn", "Zn", "Zr", "Zr", "O", "O", "O", "O", "O", "O", "Zr", "Ga", "Ga", "Ga", "O", "O", "O", "O", "O", "O", "Ga", "Ga", "Ga", "Ga", "O", "O", "O", "O", "O", "O", "Ga", "Ga", "Ga", "Ga", "O", "O", "O", "O", "O", "O", "Ga", "Ga", "Ga", "Ga", "O", "O", "O", "O", "O", "O", "Ga", "Ga", "Ga", "Ga", "O", "O", "O", "O", "O", "O", "Ga", "Ga", "Ga", "Ga", "O", "O", "O", "O", "O", "O", "Ga", "Ga", "Ga", "Ga", "O", "O", "O", "O", "O", "O", "Ga", "Ga", "Ga", "Ga", "O", "O", "O", "O", "O", "O", "Ga", "Ga", "Ga", "Ga", "O", "O", "O", "O", "O", "O", "Ga", "Ga", "Ga", "Ga", "O", "O", "O", "O", "O", "O", "Zr", "Zr", "Zn", "Zn", "Zn", "Zn", "Zn", "Zn", "Zr", "Zr", "Zn", "Zn", "Zr", "Zr", "Zn", "Zn", "Zn", "Zn", "Zn", "Zn", "Zr", "Zr", "Zn", "Zn"], "cartesian_positions_angstrom": [[3.483, 4.425, -15.87], [0.96, 0.142, -15.874], [4.717, 6.608, -14.567], [2.238, 6.592, -14.57], [4.722, 2.278, -14.511], [2.218, 2.301, -14.513], [0.994, 4.443, -14.453], [3.438, 0.124, -14.44], [3.622, 4.557, -12.504], [0.915, 8.604, -12.533], [2.895, 8.712, -11.878], [3.362, 3.039, -11.285], [0.482, 4.383, -11.389], [0.696, 1.546, -11.272], [3.292, 6.028, -11.231], [0.902, 7.226, -11.122], [2.61, 1.438, -10.484], [4.97, 5.841, -10.282], [2.434, 7.094, -9.884], [0.071, 3.026, -10.03], [4.091, 1.487, -8.993], [4.165, 7.13, -8.98], [1.782, 0.084, -8.971], [1.695, 2.804, -9.0], [1.497, 5.741, -8.944], [4.221, 4.464, -8.96], [0.02, 8.643, -8.148], [2.496, 4.308, -8.139], [-0.006, 5.737, -7.51], [2.502, 1.436, -7.521], [0.769, 1.305, -6.742], [3.48, 0.01, -6.729], [0.752, 7.32, -6.736], [3.249, 3.002, -6.742], [3.244, 5.627, -6.721], [0.983, 4.311, -6.71], [0.001, 2.872, -5.903], [2.491, 7.199, -5.902], [4.984, -0.003, -5.302], [2.486, 4.32, -5.294], [1.738, 8.506, -4.497], [4.228, 1.568, -4.497], [1.514, 2.872, -4.49], [4.225, 4.187, -4.492], [1.732, 5.889, -4.487], [4.005, 7.192, -4.493], [2.492, 1.439, -3.657], [0.0, 5.755, -3.657], [0.0, 2.878, -3.064], [2.492, 7.194, -3.064], [0.757, 4.445, -2.24], [3.249, 2.75, -2.24], [0.979, 1.439, -2.24], [3.249, 0.128, -2.24], [0.757, 7.066, -2.24], [3.471, 5.755, -2.24], [2.492, 4.316, -1.417], [0.0, 0.0, -1.417], [2.492, 1.439, -0.823], [0.0, 5.755, -0.823], [4.228, 1.311, 0.0], [1.736, 3.006, 0.0], [4.005, 4.316, 0.0], [1.736, 5.627, 0.0], [4.228, 7.322, 0.0], [1.513, 8.633, 0.0], [0.0, 2.878, 0.823], [2.492, 7.194, 0.823], [2.492, 4.316, 1.417], [4.984, 8.633, 1.417], [3.249, 5.884, 2.24], [0.757, 4.188, 2.24], [3.471, 2.878, 2.24], [0.757, 1.567, 2.24], [3.249, 8.505, 2.24], [0.979, 7.194, 2.24], [0.0, 5.755, 3.064], [2.492, 1.439, 3.064], [0.0, 2.878, 3.657], [2.492, 7.194, 3.657], [1.736, 2.748, 4.475], [4.228, 4.446, 4.475], [1.513, 5.756, 4.475], [4.228, 7.065, 4.475], [1.736, 0.129, 4.475], [4.005, 1.439, 4.475], [2.492, 4.316, 5.302], [4.984, 8.633, 5.302], [0.0, 5.755, 5.904], [2.492, 1.438, 5.904], [3.474, 8.629, 6.712], [0.982, 4.312, 6.713], [3.25, 3.01, 6.713], [0.752, 1.31, 6.712], [0.758, 7.326, 6.712], [3.245, 5.626, 6.712], [4.984, 2.877, 7.52], [2.492, 7.194, 7.52], [4.985, 8.633, 8.147], [2.493, 4.316, 8.147], [4.238, 4.217, 8.957], [1.706, 5.878, 8.956], [1.746, 8.533, 8.956], [4.198, 1.562, 8.956], [4.026, 7.171, 8.955], [1.534, 2.855, 8.956], [0.001, 5.755, 9.933], [2.492, 1.439, 9.934], [2.493, 7.194, 10.268], [4.985, 2.878, 10.27], [0.828, 7.093, 11.199], [3.239, 0.054, 11.196], [3.32, 2.778, 11.203], [3.413, 5.803, 11.201], [0.748, 4.37, 11.198], [0.919, 1.486, 11.201], [4.985, -0.001, 12.112], [2.493, 4.318, 12.114], [1.241, 2.152, 14.205], [3.732, 6.466, 14.213], [3.729, 2.173, 14.207], [1.24, 6.489, 14.211], [2.506, 0.004, 14.197], [0.01, 4.322, 14.208], [0.002, 0.011, 15.529], [2.488, 4.318, 15.549], [0.001, 2.876, 16.389], [2.492, 7.197, 16.392], [2.492, 1.431, 16.931], [-0.0, 5.772, 16.931], [3.736, 3.6, 18.543], [1.248, 7.91, 18.57], [1.246, 3.598, 18.55], [3.74, 7.91, 18.563], [0.003, 1.438, 18.551], [2.489, 5.754, 18.548], [2.506, 1.443, 20.141], [-0.01, 5.743, 20.152], [2.491, 4.308, 20.714], [-0.0, 8.63, 20.729]]}}], "notes_on_the_results": {"notes": ["in cells 1 and 2 one or more of the contact's atoms have at least four O neighbours, as in their oxide, which the mixed layer's thickness can miss; the barrier is that of this reacted interface", "in cells 1 and 2 the two interfaces together hold much more O than the semiconductor's formula gives, as the search could add and remove atoms; a real contact with less O to draw on could have another barrier", "at electron barriers under 0.27 eV the Fermi level is inside r²SCAN's own conduction band, whose electrons may hold the barrier up", "a negative interface energy may mean that the two crystals gain by reacting, or may come from where a free chemical potential was put in its range. The barrier is that of the arrangements found, and another search could give a different one", "the search could add or remove atoms at the chemical potentials given, as if from a reservoir, and the interface energy includes what that gained; had the two crystals been their only source, with pure elements left over, the same cells would give −0.80 J/m², or less if those elements reacted in turn"]}, "run_times": ["structure search with the learned potential PET-MAD, 2 runs (140 atoms): 471 to 481 s each on 16 vCPUs (Intel Xeon).", "r²SCAN relaxation in our DFT code, 2 runs (140 atoms): 406 to 454 s each on 16 vCPUs (Intel Xeon).", "r²SCAN single point in our DFT code (140 atoms): 894 s on 16 vCPUs (AMD EPYC).", "r²SCAN single point in our DFT code (140 atoms): 196 s on 16 vCPUs (AMD EPYC)."]}